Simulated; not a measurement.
{"formula": "BaSrSn2", "space_group": "Amm2", "property": "Bader charges", "method": {"name": "r²SCAN, with Bader's analysis of the density", "program": "our DFT code", "known_error": "In our tests on over 100 crystals, our DFT code's and VASP's mean charges of an element differed by 0.01 e in the median, and by about 0.3 e at most, in perchlorates, where our DFT code's match a calculation with all the electrons."}, "notes": ["A Bader charge is not an oxidation state: in a salt it's usually smaller, and in an alloy it also counts how the atoms share the space.", "Our own script averages the atoms' charges, and gives any maximum of the density on a bond between two like atoms of a non-metal or metalloid to those atoms.", "Electrons between the atoms, as in an electride, count as an atom's unless the density has a maximum there.", "The values leave out spin–orbit coupling."], "values": {"mean_charges_e": {"Ba": 1.16, "Sr": 1.35, "Sn": -1.26}, "mean_basin_volumes_Å3": {"Ba": 31.7, "Sr": 23.9, "Sn": 47.3}}, "structure": {"cell": {"a": 4.625, "b": 5.223, "c": 12.425}, "sites": [["Ba", "2a", 0, 0, 0], ["Sr", "2b", 0.5, 0, 0.269], ["Sn", "2a", 0, 0, 0.7147], ["Sn", "2b", 0.5, 0, 0.5645]], "relaxed_in": "r²SCAN", "starting_structure": "a calculated one from the Open Quantum Materials Database"}, "ground_state": {"method": "r²SCAN", "program": "our DFT code", "energy_above_hull_meV_per_atom": 9, "magnetic_order": "none"}, "run_times": {"this_property": ["Our DFT code, r²SCAN single point with Bader charges (4 atoms, 1,408 k-points): 43 s on 4 vCPUs (AMD EPYC)."]}}